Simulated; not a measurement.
{"formula": "Cu4PtO5", "space_group": "P2/m", "property": "dielectric response", "method": {"name": "r²SCAN finite displacements for the vibrations and the Born charges, by forces and Berry phases, and HSE06 perturbation theory for the electronic permittivity, at 0 K, in its magnetic order and averaged over that order's domains", "program": "dft", "known_error": "In our tests of this method on magnetic insulators in which HSE06 gave a value, most of them with a U, the electronic permittivity was typically 5% from the measured one (12 crystals, whose mean errors reached 10%), and the static one typically 7% (15, many measured at room temperature, whose mean errors reached 21%)."}, "notes": ["Perturbation theory here doesn't take r²SCAN with spin, so the electronic permittivity is HSE06's, on the same structure.", "The indices and the reflectance, at normal incidence, hold well below the gap and above the vibrations, and the polarisability is by Clausius and Mossotti's relation. A single permittivity is a mean over directions, and the single index and the reflectance follow from the mean electronic permittivity. The principal indices are listed lowest first, and the birefringence is their spread.", "Tensors have x along a and y in the plane of a and b, and a Born tensor is that of the atom at its site's listed position, with a row for each direction of the field. An element's sites are numbered in the structure's order.", "The listed frequencies are harmonic, at Γ and transverse, with each degenerate set given once. Stability away from Γ wasn't calculated.", "The values leave out spin–orbit coupling.", "The remaining notes are on the crystal's structure and ground state.", "r²SCAN binds monovalent Cu in oxides too weakly against divalent Cu and the metal, by about 0.1 eV for each Cu atom in our test against measurement. So it makes Cu₂O unstable against CuO and Cu, though the real one is stable.", "r²SCAN can choose the wrong magnetic order, or give one to a crystal that really has none."], "caution": "Some of these results are doubtful; see the notes after them.", "values": {"static_permittivity": 8.25, "electronic_permittivity": 5.92, "ionic_permittivity": 2.33, "refractive_index": 2.43, "principal_refractive_indices": [2.3, 2.491, 2.505], "birefringence": 0.205, "reflectance_below_the_gap": 0.174, "electronic_polarisability_Å3_per_formula_unit": 16.6, "static_permittivity_tensor": [[8.17, 0, -0.83], [0, 8.54, 0], [-0.83, 0, 8.05]], "electronic_permittivity_tensor": [[5.77, 0, -0.46], [0, 6.28, 0], [-0.46, 0, 5.72]], "born_charges_e": [{"site": "Cu1", "mean": 2.02, "tensor": [[1.98, 0, -1.35], [0, 2.22, 0], [-1.28, 0, 1.86]]}, {"site": "Cu2", "mean": 1.77, "tensor": [[1.5, 0, 0.69], [0, 1.94, 0], [1.12, 0, 1.88]]}, {"site": "Cu3", "mean": 1.79, "tensor": [[1.62, 0, -1.0], [0, 2.36, 0], [-0.94, 0, 1.39]]}, {"site": "Cu4", "mean": 1.81, "tensor": [[1.44, 0, -1.07], [0, 2.17, 0], [-1.1, 0, 1.82]]}, {"site": "Cu5", "mean": 1.95, "tensor": [[1.91, 0, 0.64], [0, 1.87, 0], [0.86, 0, 2.08]]}, {"site": "Pt", "mean": 0.91, "tensor": [[1.18, 0, 2.18], [0, 0.78, 0], [1.83, 0, 0.78]]}, {"site": "O1", "mean": -1.21, "tensor": [[-1.18, 0, -0.98], [0, -1.48, 0], [-0.59, 0, -0.96]]}, {"site": "O2", "mean": -1.87, "tensor": [[-1.71, 0.07, 0.36], [0.02, -2.04, -0.06], [0.14, -0.05, -1.85]]}, {"site": "O3", "mean": -1.71, "tensor": [[-1.65, -0.38, -0.08], [-0.08, -1.85, -0.05], [-0.13, -0.1, -1.64]]}], "infrared_active_frequencies_cm-1": [70, 102, 124, 128, 160, 166, 172, 173, 185, 204, 215, 236, 237, 304, 326, 366, 405, 451, 458, 481, 482, 502, 511, 517, 528, 536, 553, 562, 635, 651], "permittivity_that_each_adds": [0.02, 0.03, 0.02, 0.08, 0.0, 0.01, 0.01, 0.06, 0.03, 0.02, 0.08, 0.01, 0.03, 0.01, 0.01, 0.0, 0.02, 0.08, 0.0, 0.26, 0.02, 0.12, 0.11, 0.48, 0.0, 0.21, 0.1, 0.52, 0.0, 0.01], "other_optical_frequencies_cm-1": [67, 102, 123, 133, 149, 164, 174, 200, 206, 237, 253, 301, 325, 335, 386, 401, 464, 468, 473, 488, 498, 521, 532, 553, 627, 644, 652], "highest_polar_longitudinal_frequency_cm-1": 654}, "structure": {"cell": {"a": 4.172, "b": 5.17, "c": 10.552, "beta": 100.32}, "sites": [["Cu", "1a", 0, 0, 0], ["Cu", "1e", 0.5, 0.5, 0], ["Cu", "2m", 0.2013, 0, 0.3955], ["Cu", "2m", 0.4096, 0, 0.8063], ["Cu", "2n", 0.0673, 0.5, 0.1992], ["Pt", "2n", 0.3081, 0.5, 0.6063], ["O", "2k", 0, 0.2434, 0.5], ["O", "4o", 0.2067, 0.2486, 0.9045], ["O", "4o", 0.3814, 0.249, 0.29]], "relaxed_in": "r²SCAN", "starting_structure": "a calculated one from the Materials Project"}, "ground_state": {"method": "r²SCAN", "program": "dft", "energy_above_hull_meV_per_atom": 17, "magnetic_order": "antiferromagnetic"}, "notes_on_the_results": {"notes": ["Of the 2.33 that the ions add to the mean permittivity, 0.52 comes from the vibration at 562 cm⁻¹ (kinetic energy 87% O), 0.48 from that at 517 cm⁻¹ (79% O and 20% Cu) and 0.26 from that at 481 cm⁻¹ (82% O and 18% Cu). The polar vibrations' mean frequency, weighted by what each adds and taken over inverse squares, is 350 cm⁻¹. That leaves out those under 128 cm⁻¹, which together add only 0.07.", "The lowest optical vibration's kinetic energy is 50% Cu, 32% Pt and 18% O, and the highest one's 97% O.", "Where the gap without exact exchange is narrow or closed, as it is here, HSE06's electronic permittivity can be far off.", "Whether it has a gap depends on its magnetic state, since it is a metal in at least one other that was tried.", "The structure's symmetry forbids piezoelectricity.", "For comparison, the crystal was relaxed again and calculated wholly in PBEsol, with a U of 7 eV on Cu. Its volume there is 0.6% larger. Its gap on the k-mesh is then 0.43 eV. That gives a mean electronic permittivity of 13.32 and a static one of 15.8, with the lowest vibration at 64 cm⁻¹. That relaxation, and any run in PBEsol with phonons or Berry phases, count in this record's times, but not in its values.", "The remaining notes are on the crystal's structure and ground state.", "In its magnetic order, a distortion shifts atoms by up to 0.03 Å, which is averaged out in the structure that is given.", "The ground state's band edges weren't searched for again with spin–orbit coupling, so its gap with that may be too wide.", "Without a U, the gap in r²SCAN of a compound with moments on an open d shell can be several times too narrow."]}, "run_times": {"this_property": ["r²SCAN finite-difference Γ-point phonons with their ground state (40 atoms, 105 k-points, spin-polarised): 3.0 h on 16 vCPUs (Intel Xeon).", "r²SCAN single point with Berry-phase polarisation, 71 runs (40 atoms, 140 k-points, spin-polarised): 95 s to 7.4 min each on 16 vCPUs, summing to 5.0 h.", "HSE06 single point (40 atoms, 18 k-points, spin-polarised): 3.2 min on 16 vCPUs (Intel Xeon).", "HSE06 DFPT permittivity and Born charges with their ground state (40 atoms, 18 k-points, further k-points of its own for the field's response, spin-polarised): 48 min on 32 vCPUs (Intel Xeon).", "PBEsol+U single point, 4 runs (40 atoms, spin-polarised): from 22 s (24 k-points) to 63 s (96 k-points) on 16 vCPUs, summing to 2.5 min.", "PBEsol+U search for the lowest filling of the orbitals (40 atoms, 9 k-points, spin-polarised, light settings): 72 s on 4 vCPUs (Intel Xeon).", "PBEsol+U relaxation (40 atoms, 48 k-points, spin-polarised, 6 steps): 66 s on 16 vCPUs (Intel Xeon).", "PBEsol+U single point with band energies, 2 runs (40 atoms, 90 k-points, spin-polarised): 61 s (bands at 5 k-points) and 2.5 min (bands at 97 k-points) on 16 vCPUs (Intel Xeon).", "PBEsol+U DFPT Γ-point phonons, permittivity and Born charges with their ground state (40 atoms, 90 k-points, further k-points of its own for the field's response, spin-polarised): 85 min on 16 vCPUs (Intel Xeon).", "Together these used 180 vCPU-hours."]}}